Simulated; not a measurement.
{"formula": "MgTiPt6", "space_group": "P4/mmm", "property": "relaxed structure and formation energy", "method": {"name": "r²SCAN", "program": "our DFT code", "known_error": "On alloys and other crystals with few anions or none in our tests, it missed measured formation enthalpies by 0.05 eV per atom and volumes by 1.5% on average. Its competing phases and elements may have used any of our builds. Put on one zero, their energies agreed within 0.13 meV per atom in nine of ten, but about one magnetic run in fifty ended in another state."}, "notes": ["A learned potential took the relaxation's first steps, and DFT finished it. No distortion of lower symmetry was looked for, except any that an order of spins or orbitals brings, so the crystal may be unstable against one.", "The values with spin–orbit coupling rest on a further run, with no atom moved. All the others leave it out. In our tests on six compounds, our DFT code and VASP differed by 0.01 eV per atom on average in the coupling's effect on the formation energy.", "The hull is built from a list of measured and predicted phases of these elements, in the same method. Most of those were relaxed by a learned potential and then loosely by DFT, which in a few left the potential's cell as it was.", "In our tests the cohesive energies of 22 transition metals missed by 0.4 eV per atom on average, and a compound carries its elements' errors in proportion.", "The states at the Fermi level are averaged over about 0.1 eV.", "A label such as Pt1 counts that element's sites, in the structure's order.", "The formation energy is relative to hcp Mg, ω-Ti (lower in r²SCAN than its usual form) and fcc Pt.", "Our list of phases has no other structure of this formula, so none was compared."], "values": {"formation_energy_eV_per_atom": -0.824, "energy_above_hull_meV_per_atom": 0, "cohesive_energy_eV_per_atom": 5.88, "band_gap_eV": 0.0, "states_at_fermi_level_per_eV_per_atom": 0.65, "unenhanced_sommerfeld_coefficient_mJ_per_K2_per_mol_of_atoms": 1.54, "density_g_per_cm3": 17.12, "volume_Å3_per_atom": 15.06, "magnetic_order": "none", "formation_energy_with_spin_orbit_eV_per_atom": -0.8, "band_gap_with_spin_orbit_eV": 0.0, "states_at_fermi_level_with_spin_orbit_per_eV_per_atom": 0.69, "dimensions_of_bonding": 3, "is_polar": false, "nearest_neighbours_Å": {"Pt–Pt": 2.74, "Ti–Pt": 2.74, "Mg–Pt": 2.78}, "neighbours": {"Mg": "12 Pt (4 at 2.78 and 8 at 2.80 Å) [cuboctahedron]", "Ti": "12 Pt (8 at 2.74 and 4 at 2.78 Å) [cuboctahedron]", "Pt1": "4 Mg at 2.78 Å and 8 Pt at 2.80 Å [cuboctahedron]", "Pt2": "8 Pt at 2.74 Å and 4 Ti at 2.78 Å [cuboctahedron]", "Pt3": "2 Ti at 2.74 Å, 8 Pt (2 at 2.74, 4 at 2.78 and 2 at 2.80 Å) and 2 Mg at 2.80 Å [cuboctahedron]"}, "shortest_distances_of_other_pairs_Å": {"Mg–Ti": 3.91, "Mg–Mg": 3.93, "Ti–Ti": 3.93}, "lowest_mixture_of_other_formulas": [{"formula": "MgTi2Pt9", "space_group": "P4/mmm", "share_of_atoms": 0.5, "formation_energy_eV_per_atom": -0.868, "structure_is_from": "Alexandria"}, {"formula": "Mg2TiPt9", "space_group": "P4/mmm", "share_of_atoms": 0.5, "formation_energy_eV_per_atom": -0.753, "structure_is_from": "Alexandria"}], "energy_above_that_mixture_meV_per_atom": -13}, "structure": {"cell": {"a": 3.927, "c": 7.813}, "sites": [["Mg", "1a", 0, 0, 0], ["Ti", "1b", 0, 0, 0.5], ["Pt", "1c", 0.5, 0.5, 0], ["Pt", "1d", 0.5, 0.5, 0.5], ["Pt", "4i", 0, 0.5, 0.2553]], "relaxed_in": "r²SCAN", "before_relaxation": {"source": "a calculated one from the Alexandria database", "space_group": "P4/mmm", "cell": {"a": 3.955, "c": 7.883}, "sites": [["Mg", "1a", 0, 0, 0], ["Ti", "1b", 0, 0, 0.5], ["Pt", "1c", 0.5, 0.5, 0], ["Pt", "1d", 0.5, 0.5, 0.5], ["Pt", "4i", 0, 0.5, 0.2557]]}}, "notes_on_the_results": {"notes": ["The relaxed crystal is itself among the listed phases, one from Alexandria.", "No lower state came from starting with parallel or opposed spins."]}, "run_times": {"relaxation_and_ground_state": ["The learned potential PET-MAD, first guess at the structure, which DFT may not use (8 atoms): 9 s on 4 vCPUs (AMD EPYC).", "Our DFT code, r²SCAN single point, 11 runs (8 atoms): from 8 s (294 k-points, light settings) to 18 s (294 k-points, spin-polarised, light settings) on 4 vCPUs (AMD EPYC), summing to 2.5 min.", "Our DFT code, r²SCAN relaxation (8 atoms, 294 k-points, 5 steps): 16 s on 4 vCPUs (AMD EPYC).", "Our DFT code, r²SCAN relaxation (8 atoms, 810 k-points, 4 steps): 8 s on 16 vCPUs (AMD EPYC).", "Our DFT code, r²SCAN single point with band energies (8 atoms, 384 k-points, bands at 186 k-points): 20 s on 4 vCPUs (AMD EPYC).", "Our DFT code, r²SCAN single point with density of states (8 atoms, 144 k-points, 1,152-point k-mesh for the density of states): 17 s on 4 vCPUs (AMD EPYC).", "Our DFT code, r²SCAN+SOC single point with density of states (8 atoms, 144 k-points, 1,152-point k-mesh for the density of states): 17 s on 16 vCPUs (AMD EPYC).", "Together these used 21 vCPU-minutes."]}}